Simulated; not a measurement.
{"formula": "CaTaIr2Al", "space_group": "I-4m2", "property": "plasma frequency and Fermi velocity", "method": {"name": "r²SCAN", "program": "The DFT code and BoltzTraP2 26.3.1", "known_error": "In our tests on 28 metals, its plasma frequencies missed the measured ones by 13% in the median and were mostly too high, most of all in the magnets Fe and FeSn, at 1.7 and 2.6 times the measured."}, "notes": ["BoltzTraP2 interpolated the bands from 187 irreducible k-points. The sums over the Fermi surface are at 300 K, without spin–orbit coupling. The plasma frequency is Drude's, unscreened. All electrons are taken to have one mean free path λ, which isn't calculated. Correlations that make electrons heavier are left out."], "values": {"plasma_frequency_eV": 3.6, "rms_fermi_velocity_1e5_m_per_s": 3.64, "resistivity_times_mean_free_path_1e-16_ohm_m2": 14.9, "lowest_plasma_frequency_eV": 3.46, "highest_plasma_frequency_eV": 3.85, "resistivity_times_mean_free_path_along_best_axis_1e-16_ohm_m2": 13.0, "resistivity_times_mean_free_path_along_worst_axis_1e-16_ohm_m2": 16.1}, "structure": {"cell": {"a": 4.155, "c": 11.151}, "sites": [["Ca", "2a", 0, 0, 0], ["Ta", "2c", 0, 0.5, 0.25], ["Ir", "4e", 0, 0, 0.3835], ["Al", "2d", 0, 0.5, 0.75]], "relaxed_in": "r²SCAN", "starting_structure": "a calculated one from the Alexandria database"}, "ground_state": {"method": "r²SCAN", "program": "dft", "energy_above_hull_meV_per_atom": 5, "magnetic_order": "none"}, "notes_on_the_results": {"notes": ["The plasma frequency is 3.46 eV in the ab plane and 3.85 along c, with a root mean square of 3.60. On their own k-mesh, these sums have 0.72 states per eV and atom at the Fermi level.", "The resistivity times λ is 16.1 × 10⁻¹⁶ Ω m² in the ab plane and 13.0 along c, with a harmonic mean of 14.9."]}, "run_times": {"this_property": ["r²SCAN single point with band energies, 3 runs (5 atoms, 512 k-points): from 15 s (bands at 89 k-points) to 30 s (bands at 320 k-points) on 4 vCPUs (AMD EPYC), summing to 66 s.", "BoltzTraP2, band interpolation and Boltzmann transport, 2 runs (5 atoms, 3 bands): 5 s (89 irreducible k-points) and 5 s (187 irreducible k-points) on 4 vCPUs (AMD EPYC).", "Together these used 5.1 vCPU-minutes."]}}